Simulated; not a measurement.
{"material": "amorphous SiO₂/largely crystalline HfO₂ with an oxide layer of 75% Yb and 25% Ba", "family": "dipole layers between amorphous silica and largely crystalline hafnia", "design": {"dopant": "Ba", "codopant": "Yb", "share": 75}, "added_cations_1e14_per_cm2": {"Ba": 1.81, "Yb": 5.44}, "method": "Learned potentials made this structure. NEP89 quenched the two films, and PET-MAD relaxed them, and then, with every mass set to 25 u, melted the middle of the stack at 5000 K, held it at 3200 K for 4.5 ps, cooled it to 1400 K in 9 ps and then to 100 K, and relaxed it. r²SCAN in VASP at 420 eV (PAW, Γ point, dipole correction) then relaxed it for up to 12 steps, towards 0.12 eV/Å. Atoms tagged 0 stayed where the potentials put them, and those tagged 2 moved as one body. A threshold shift is the vacuum step of a blank, which is the same stack with a layer of HfO₂, less this stack's. The learned potential is poor for open 4f shells, so it melted Lu in place of Yb, and only the DFT relaxation tells the two apart. There Yb is trivalent, with its 4f electrons held in the core, so their levels are left out of the gap. Our DFT code has no PAW file of Eu, Gd or Yb with 4f in the core, so VASP calculated these cells. The undoped ones are our DFT code's.", "check_against_measurements": "This method missed its check: for six elements, differences between mean shifts were 0.32 V off, where 0.25 was allowed and predicting no change gives 0.44. That supports a large change's direction, and not its size. The other quantities are unchecked. No measured shift was compared for Ba. No measured shift was compared for Yb.", "limits": "There is no silicon channel, gate metal or fixed charge, and the layer was put at the interface by hand. The potentials have no explicit long-range electrostatics. PET-MAD's energies favour large dipoles more than r²SCAN's do, so it probably exaggerates differences between layers. The slab's free faces can set its gap. The melt's height is fixed by an assumed volume for each oxide, which the added thickness mostly repeats.", "note": "This is one small glass. Its step scatters from glass to glass by 0.6 to 1.2 V, depending on the layer, so only the mean of many is a prediction. A state's shares are of its weight inside VASP's PAW spheres, and another division would give other shares.", "zero_of_the_shifts": "The blank only adds HfO₂ to HfO₂, which should shift nothing, yet its vacuum step lies 0.26 ± 0.05 V from that of the stack with no layer, for an unknown cause. So the zero of these shifts is unsure by about that much, and those from the blank were mostly more negative than the measured ones.", "threshold_shift_of_all_cells_V": {"mean": -0.688, "standard_error": 0.084, "cells": 128, "mean_from_the_stack_with_no_layer": -0.423}, "r2SCAN": {"vacuum_step_hafnia_less_silica_eV": -0.329, "slab_gap_eV": 3.849, "highest_filled_state_shares": {"Si": 0.0, "O": 0.87, "Hf": 0.0, "Yb": 0.12, "Ba": 0.0}, "lowest_empty_state_shares": {"Si": 0.35, "O": 0.58, "Hf": 0.01, "Yb": 0.05, "Ba": 0.01}, "threshold_shift_V": -1.588, "largest_force_left_eV_per_angstrom": 0.265, "dopants": {"Ba": {"effective_coordination_number": 6.66, "oxygen_bond_angstrom": 2.827, "share_of_its_oxygens_on_Si": 0.54, "share_of_its_oxygens_on_Hf": 0.46}, "Yb": {"effective_coordination_number": 5.21, "oxygen_bond_angstrom": 2.208, "share_of_its_oxygens_on_Si": 0.5, "share_of_its_oxygens_on_Hf": 0.54}}, "Si_O_Si_bridges": 41, "oxygens_on_one_Si": 13, "O_O_bonds": 0}, "structure_from_the_learned_potentials": {"cell_angstrom": [10.5, 10.5, 29.0], "elements": "Si Si O O Si O Si O O O O O Si O O O Si O O O O Si O O Si O O O O O Si O O O O O O Si O O Si O O O Si O O O O O O Si O Si O O O Si O Si Si O Si Si Si Si Si O Si O Si O O O O Hf O Hf O O Hf O O Hf Hf Hf O Hf Hf O Hf O O O O O O O O Hf Hf O O O Hf Hf O Hf O O O O O Hf O O Hf Hf O O O Hf O O O O O Hf O O O Hf Hf O O O O Hf Hf Hf O O O O O Yb O Yb Ba Yb O O O O O O O Yb O Yb Ba Yb O", "tags": "1110110010101001010011110011100110001110111001110010000001111010000001102221222211111211211112222121222122122211211222111121112111222122112121211111111111111111111", "positions_angstrom": [[2.063, 6.926, 12.853], [9.537, 7.612, 13.746], [9.719, 7.659, 9.809], [8.092, 8.083, 7.644], [0.212, 2.85, 8.976], [9.409, 9.245, 18.134], [3.524, 4.917, 7.669], [3.116, 3.634, 6.725], [2.24, 0.909, 12.442], [4.098, 6.416, 5.178], [0.652, 4.21, 9.779], [0.769, 2.7, 5.748], [2.737, 10.163, 13.429], [2.774, 8.664, 6.148], [2.64, 6.227, 7.31], [7.569, 1.727, 9.688], [5.498, 5.743, 5.81], [5.971, 5.153, 10.609], [1.29, 6.825, 5.222], [4.812, 10.078, 5.742], [4.894, 9.73, 10.546], [2.085, 4.689, 10.458], [2.029, 6.087, 11.382], [5.077, 1.626, 9.107], [6.309, 0.128, 5.936], [5.06, 5.32, 7.316], [6.427, 0.862, 15.234], [2.515, 3.429, 11.416], [3.196, 4.737, 9.26], [6.863, 2.955, 7.379], [2.055, 2.389, 6.705], [8.381, 4.782, 11.204], [9.313, 8.711, 14.87], [10.346, 6.828, 7.563], [1.585, 2.335, 8.263], [8.13, 5.674, 8.657], [9.909, 1.533, 14.777], [8.777, 0.98, 10.521], [0.207, 2.685, 12.506], [6.619, 6.899, 5.754], [9.42, 2.115, 13.322], [10.132, 1.641, 9.906], [5.278, 2.482, 13.357], [3.594, 10.123, 8.177], [2.75, 7.057, 5.917], [7.37, 7.356, 10.615], [2.234, 3.147, 13.982], [8.527, 9.89, 10.318], [6.418, 1.572, 5.177], [9.166, 7.465, 5.322], [8.68, 1.227, 12.112], [3.431, 10.082, 6.57], [10.021, 4.987, 5.811], [7.791, 7.989, 6.036], [2.642, 0.963, 6.207], [6.151, 4.342, 5.202], [6.517, 0.387, 7.521], [5.05, 1.252, 14.461], [0.58, 7.023, 13.51], [4.565, 0.112, 9.347], [1.813, 2.508, 12.562], [9.66, 3.036, 7.732], [7.454, 5.643, 10.224], [9.029, 7.041, 8.483], [10.364, 6.546, 5.952], [6.956, 3.012, 5.746], [6.589, 1.735, 8.406], [8.534, 3.008, 5.35], [9.867, 3.431, 6.157], [8.726, 6.241, 14.171], [8.67, 8.35, 10.816], [7.341, 9.453, 5.483], [5.938, 7.422, 23.817], [8.33, 9.171, 21.81], [3.13, 0.422, 23.765], [5.362, 3.869, 18.162], [5.609, 2.172, 22.006], [9.747, 0.418, 22.295], [5.937, 0.422, 23.818], [3.08, 9.173, 21.808], [0.212, 7.595, 18.277], [8.207, 3.085, 13.762], [1.826, 3.985, 19.486], [2.876, 2.15, 19.691], [0.23, 3.646, 18.338], [7.081, 9.171, 23.395], [4.154, 5.493, 18.045], [8.044, 2.19, 19.627], [4.496, 7.422, 22.291], [7.09, 7.318, 19.604], [2.963, 9.139, 19.647], [1.487, 1.839, 17.945], [2.007, 10.308, 14.85], [5.609, 5.671, 22.005], [3.08, 2.173, 21.808], [0.688, 0.419, 23.821], [3.08, 5.675, 21.808], [0.667, 3.835, 16.405], [8.378, 3.923, 23.769], [8.283, 5.78, 19.68], [1.833, 5.669, 23.396], [5.937, 3.923, 23.819], [0.358, 9.17, 22.008], [8.149, 6.798, 16.773], [7.083, 5.671, 23.396], [1.833, 2.17, 23.395], [1.813, 7.201, 19.418], [7.082, 2.171, 23.396], [0.688, 3.92, 23.823], [3.128, 3.922, 23.764], [4.225, 2.172, 18.198], [4.174, 7.476, 20.215], [8.33, 2.173, 21.811], [5.495, 0.448, 18.485], [7.017, 4.184, 19.339], [3.13, 7.422, 23.767], [9.745, 7.42, 22.296], [4.497, 3.923, 22.291], [4.242, 0.44, 20.166], [9.466, 3.752, 20.113], [8.23, 4.264, 16.212], [3.179, 5.737, 19.713], [0.358, 5.67, 22.009], [6.756, 2.091, 17.916], [9.912, 5.558, 18.294], [9.563, 7.48, 20.133], [0.357, 2.17, 22.01], [6.966, 5.717, 15.382], [4.302, 3.878, 20.149], [1.456, 9.285, 18.129], [0.689, 7.42, 23.82], [1.834, 9.168, 23.394], [9.746, 3.919, 22.296], [9.437, 0.475, 20.17], [8.379, 7.422, 23.77], [8.379, 0.42, 23.768], [5.525, 4.398, 16.156], [7.96, 9.117, 19.64], [4.497, 0.423, 22.292], [0.264, 0.332, 18.669], [5.608, 9.173, 22.005], [6.843, 9.564, 17.913], [8.33, 5.674, 21.81], [6.089, 7.559, 15.175], [9.404, 1.99, 18.038], [1.687, 1.869, 15.661], [0.889, 7.002, 16.552], [9.967, 5.561, 15.93], [5.341, 7.553, 12.398], [4.202, 4.081, 14.432], [6.907, 0.471, 19.984], [4.368, 10.387, 13.719], [1.719, 0.423, 20.058], [3.929, 1.95, 15.443], [3.172, 6.188, 13.77], [4.109, 9.505, 18.063], [2.612, 8.574, 12.793], [8.045, 2.226, 15.944], [9.072, 8.296, 12.347], [7.612, 8.704, 16.131], [3.254, 7.996, 16.124], [6.79, 3.809, 12.262], [5.975, 5.176, 13.617]]}, "structure_after_r2SCAN": {"cell_angstrom": [10.5, 10.5, 29.0], "elements": "Si Si O O Si O Si O O O O O Si O O O Si O O O O Si O O Si O O O O O Si O O O O O O Si O O Si O O O Si O O O O O O Si O Si O O O Si O Si Si O Si Si Si Si Si O Si O Si O O O O Hf O Hf O O Hf O O Hf Hf Hf O Hf Hf O Hf O O O O O O O O Hf Hf O O O Hf Hf O Hf O O O O O Hf O O Hf Hf O O O Hf O O O O O Hf O O O Hf Hf O O O O Hf Hf Hf O O O O O Yb O Yb Ba Yb O O O O O O O Yb O Yb Ba Yb O", "tags": "1110110010101001010011110011100110001110111001110010000001111010000001102221222211111211211112222121222122122211211222111121112111222122112121211111111111111111111", "positions_angstrom": [[1.98, 6.92, 12.708], [9.454, 7.636, 13.612], [9.671, 7.651, 9.828], [8.092, 8.083, 7.644], [0.195, 2.804, 8.965], [9.29, 9.232, 17.856], [3.524, 4.917, 7.669], [3.116, 3.634, 6.725], [2.229, 0.867, 12.251], [4.098, 6.416, 5.178], [0.595, 4.169, 9.764], [0.769, 2.7, 5.748], [2.693, 10.124, 13.258], [2.774, 8.664, 6.148], [2.64, 6.227, 7.31], [7.545, 1.749, 9.708], [5.498, 5.743, 5.81], [5.949, 4.992, 10.415], [1.29, 6.825, 5.222], [4.812, 10.078, 5.742], [4.862, 9.768, 10.573], [2.035, 4.664, 10.398], [1.96, 6.075, 11.259], [5.066, 1.639, 9.083], [6.309, 0.128, 5.936], [5.06, 5.32, 7.316], [6.387, 0.758, 15.066], [2.504, 3.402, 11.327], [3.163, 4.713, 9.229], [6.863, 2.955, 7.379], [2.055, 2.389, 6.705], [8.335, 4.83, 11.212], [9.259, 8.717, 14.755], [10.346, 6.828, 7.563], [1.585, 2.335, 8.263], [8.13, 5.674, 8.657], [9.916, 1.491, 14.654], [8.752, 0.894, 10.443], [0.173, 2.618, 12.354], [6.619, 6.899, 5.754], [9.412, 2.009, 13.189], [10.106, 1.543, 9.813], [5.236, 2.406, 13.202], [3.594, 10.123, 8.177], [2.75, 7.057, 5.917], [7.256, 7.322, 10.521], [2.184, 3.082, 13.851], [8.386, 9.848, 10.143], [6.418, 1.572, 5.177], [9.166, 7.465, 5.322], [8.754, 1.009, 12.042], [3.431, 10.082, 6.57], [10.021, 4.987, 5.811], [7.791, 7.989, 6.036], [2.642, 0.963, 6.207], [6.151, 4.342, 5.202], [6.517, 0.387, 7.521], [5.008, 1.178, 14.303], [0.478, 7.052, 13.308], [4.514, 0.144, 9.374], [1.781, 2.453, 12.428], [9.66, 3.036, 7.732], [7.407, 5.612, 10.169], [9.029, 7.041, 8.483], [10.364, 6.546, 5.952], [6.956, 3.012, 5.746], [6.589, 1.735, 8.406], [8.534, 3.008, 5.35], [9.867, 3.431, 6.157], [8.626, 6.268, 14.003], [8.529, 8.341, 10.735], [7.341, 9.453, 5.483], [5.853, 7.409, 23.504], [8.246, 9.158, 21.496], [3.046, 0.408, 23.451], [5.258, 3.844, 17.934], [5.524, 2.159, 21.693], [9.662, 0.405, 21.982], [5.853, 0.409, 23.504], [2.996, 9.16, 21.494], [0.111, 7.584, 17.984], [8.144, 2.931, 13.563], [1.745, 3.959, 19.228], [2.773, 2.113, 19.418], [0.147, 3.622, 18.102], [6.997, 9.158, 23.081], [4.028, 5.46, 17.747], [7.945, 2.183, 19.352], [4.411, 7.409, 21.977], [7.006, 7.32, 19.382], [2.864, 9.113, 19.355], [1.382, 1.818, 17.735], [1.938, 10.284, 14.659], [5.524, 5.658, 21.692], [2.995, 2.16, 21.495], [0.604, 0.405, 23.507], [2.995, 5.662, 21.495], [0.606, 3.795, 16.182], [8.294, 3.91, 23.456], [8.19, 5.787, 19.361], [1.749, 5.656, 23.082], [5.853, 3.91, 23.506], [0.274, 9.157, 21.694], [8.017, 6.745, 16.62], [6.998, 5.658, 23.082], [1.748, 2.156, 23.082], [1.733, 7.169, 19.079], [6.998, 2.158, 23.082], [0.603, 3.907, 23.51], [3.044, 3.908, 23.45], [4.12, 2.164, 17.944], [4.066, 7.459, 19.908], [8.245, 2.16, 21.498], [5.393, 0.444, 18.214], [6.939, 4.184, 19.054], [3.045, 7.409, 23.453], [9.661, 7.406, 21.982], [4.412, 3.91, 21.978], [4.147, 0.423, 19.875], [9.373, 3.731, 19.823], [8.17, 4.224, 15.932], [3.072, 5.717, 19.42], [0.273, 5.656, 21.695], [6.649, 2.092, 17.659], [9.851, 5.524, 18.014], [9.482, 7.458, 19.824], [0.273, 2.157, 21.697], [6.894, 5.69, 15.189], [4.228, 3.88, 19.855], [1.34, 9.259, 17.876], [0.605, 7.406, 23.507], [1.75, 9.155, 23.081], [9.661, 3.906, 21.983], [9.333, 0.453, 19.886], [8.294, 7.409, 23.456], [8.294, 0.407, 23.454], [5.461, 4.366, 15.942], [7.86, 9.114, 19.376], [4.413, 0.41, 21.979], [0.159, 0.298, 18.407], [5.523, 9.159, 21.691], [6.712, 9.521, 17.695], [8.245, 5.66, 21.497], [6.021, 7.526, 14.945], [9.298, 1.968, 17.766], [1.64, 1.801, 15.507], [0.792, 6.972, 16.277], [9.912, 5.49, 15.689], [5.275, 7.586, 12.34], [4.15, 4.034, 14.253], [6.81, 0.481, 19.705], [4.323, 10.316, 13.564], [1.618, 0.39, 19.788], [3.894, 1.875, 15.283], [3.068, 6.162, 13.642], [3.986, 9.53, 17.779], [2.553, 8.548, 12.624], [8.001, 2.174, 15.777], [8.894, 8.361, 12.271], [7.525, 8.68, 15.948], [3.187, 7.887, 15.936], [6.732, 3.722, 12.093], [5.897, 5.101, 13.434]]}, "run_times": ["melt and quench of 2 cells with the learned potential PET-MAD, 64 runs (163 atoms): 3,443 to 9,035 s each on 4 vCPUs (AMD EPYC, Intel Xeon).", "r²SCAN relaxation in VASP, 128 runs (163 atoms): 1,469 to 5,126 s each on 16 vCPUs (AMD EPYC, Intel Xeon).", "HSE06 single point in VASP, 4 runs (163 atoms): 1,320 to 2,649 s each on 16 vCPUs (AMD EPYC, Intel Xeon)."]}